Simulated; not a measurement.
{"formula": "CaRuIrP2", "space_group": "P3_221", "property": "optical response and colour of a metal", "method": {"name": "r²SCAN", "program": "dft", "known_error": "In our tests on 21 metals, its reflectance near 633 nm missed the measured one by 4 percentage points in the median, but by 19 to 28 in copper, TiN and AuAl₂, and in an earlier test by 38 in VN."}, "notes": ["The spectrum is that of independent particles, without local fields or spin–orbit coupling. The free electrons' damping isn't calculated, but taken as 0.1 eV. The transitions between bands are smeared by 0.1 eV, and their lifetimes, which would smooth peaks and dips, are left out.", "A reflectance is a flat surface's at normal incidence, and the colour is that of its mirror reflection in daylight. They and ε are means over polarisations. The film is free-standing and has that mean ε, and the sunlight is AM1.5G. The sphere is far smaller than the wavelength, and a value for a range is a mean over photon energy.", "The lowest plasmon is taken as the first energy at which ε₁ rises through zero with an ε₂ under 2, or under 5 if that zero is sharp. The strongest peak of energy loss can lie far higher. Over 8 eV ε₁ often grazes zero, so the plasmon can be many eV wide, and another zero could have counted. Its energy hasn't been tested against measurement."], "structure": {"cell": {"a": 6.608, "c": 6.989}, "sites": [["Ca", "3a", 0.396, 0, "2/3"], ["Ru", "3a", 0.8577, 0, "2/3"], ["Ir", "3b", 0.475, 0, "1/6"], ["P", "6c", 0.1079, 0.7756, 0.0401]], "relaxed_in": "r²SCAN", "starting_structure": "a calculated one, made by putting other elements into a structure from the Materials Project or the Crystallography Open Database and relaxing it with the learned potential PET-OMat"}, "values": {"unscreened_plasma_energy_of_free_electrons_eV": 1.92, "least_unscreened_plasma_energy_over_polarisations_eV": 1.45, "polarisation_of_plasmon_and_onset": "along c", "lowest_plasmon_eV": 19.42, "interband_onset_eV": null, "reflectance_percent": {"450 nm": 49, "550 nm": 47, "633 nm": 47, "650 nm": 47}, "permittivity_at_633_nm": {"ε1": 9.9, "ε2": 18}, "interband_ε2": {"0.5 eV": 37, "0.75 eV": 25, "1 eV": 14, "1.25 eV": 11, "1.5 eV": 17, "2 eV": 17, "3 eV": 13, "5 eV": 8.0}, "colour_CIELAB": {"L*": 74, "a*": -2, "b*": -1, "C*": 3}, "sunlight_absorbed_by_an_opaque_piece_percent": 53, "daylight_through_a_10_nm_film_percent": 24, "width_of_hyperbolic_range_eV": 0.0, "absorption_of_a_small_sphere_in_water_um2_per_um3": {"400 to 700 nm": 12, "700 to 1350 nm": 4.4}, "mean_interband_ε2_from_800_to_2500_nm": 19}, "ground_state": {"method": "r²SCAN", "program": "dft", "energy_above_hull_meV_per_atom": 43, "magnetic_order": "none"}, "notes_on_the_results": {"notes": ["The free electrons' plasma energy is 1.92 eV (1.5 across c and 2.6 along c). The plasmon is given for light polarised along c, where the crystal conducts best. That polarisation's ε₁ first rises through zero at 0.34 eV, but with an ε₂ of 58 that is too damped to count as a plasmon. The lowest zero that is sharp, or has little loss, is the plasmon at 19.42 eV.", "Up to 8 eV, the mean ε₂ of the transitions between bands has a local peak of 21 at 2.4 eV. For light polarised along c, the ε₂ of the transitions between bands is already over 1 at 0.3 eV, the lowest energy that is looked at, so no onset is given. A clear window, in which it stays under 1 just above the plasmon, is looked for only where the plasmon lies under 5 eV.", "The absorption of a small sphere of it in water has no strong, clear peak between 0.5 and 5 eV, but rises to 54 μm² per μm³ by 5 eV. The sphere's plasmon needs ε₁ near −3.5 and a small ε₂.", "From 2.96 eV to 3.70 eV, ε₁ is negative for one polarisation and positive for another, and that is the widest of several such stretches. But to count as hyperbolic it has to be larger in size than ε₂ in both, and no such range is 0.05 eV wide. Within that stretch it comes nearest at 3.48 eV, where ε is 2.6 + 13i across c and −1.1 + 9.7i along c."]}, "run_times": {"this_property": ["r²SCAN single point with independent-particle optics (15 atoms, 336 k-points, 204 bands, k·p interpolation between the k-points): 3.2 min on 4 vCPUs (AMD EPYC)."]}}